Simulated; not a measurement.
{"conductor": "NiSi (MnP type)", "space_group": "Pnma (62)", "shape": "a free-standing (100) film with both faces ending in Si that, as cut, lies 0.87 Å above the next layer, of Ni", "atoms_in_the_bare_cut's_repeat": "Ni4Si4", "nominal_thickness_nm_at_r²SCAN's_lattice": 0.51, "series": ["The (100) films of NiSi (MnP type) with both faces ending in Si that, as cut, lies 0.87 Å above the next layer, of Ni"], "about": "The ballistic conductance counts the channels that are open along the current, with the atoms at rest. It's the most that this perfect periodic structure could pass, with ideal contacts, and isn't a resistivity: a real line conducts far less once it's longer than a mean free path, and roughness can scatter its surface's states most.", "method": "Plane-wave PAW DFT in VASP, in r²SCAN, PBEsol and RPBE, at 450 eV, with the datasets Si and Ni, about 15 Å of vacuum and no dipole correction. The structure is r²SCAN's, and in PBEsol and RPBE it's scaled evenly to that method's own bulk volume, without being relaxed again. The self-consistent run, which gives the work function, has a Gaussian smearing of 0.06 eV, and k-points that span 60 Å or more. In its fixed potential we took the bands and their slopes at 950 k-points in r²SCAN, on a mesh that is 3 times as fine near the Fermi level. Our own script then continued each level linearly across its cell of that mesh, found the chemical potential at 300 K, and averaged the number of open channels over the electrons' energies. The bulk's values are calculated likewise, along the same direction. The nominal thickness is that of a layer that holds the conductor's atoms at the bulk's mean volume for an atom. The excess energy is at 0 K, over as much of the bulk crystal as its atoms make. 1 fΩ m² is 10⁻¹⁵ Ω m², and one quantum is 77.5 µS.", "structure_found_by": "It's a flat cut through the crystal. It keeps r²SCAN's bulk lattice along its plane, in the shortest repeat. PBEsol relaxed all its atoms, both as cut and from a shaken start with no symmetry. The shaken one ended no lower, to within 5 meV, so r²SCAN then relaxed the other. Longer repeats and other packings weren't searched, so it needn't be the lowest form, and a real film might reconstruct or break up. r²SCAN's relaxation has 0.1 eV of smearing, and k-points that span 40 Å or more. With those it also tried a start with parallel moments and one with mixed signs. No moment of 0.1 μB stayed that lowers the cell by 3 meV, so the final runs start with no spin.", "tests": "Our sums gave free electrons' exact conductance within 1% in one, two and three dimensions, but they can miscount at a node or a small gap, usually upwards, unless the mesh there is very fine. Several metals' bulk conductances are within about 1% of those that a second code, our DFT code, gave by another method, and CoSi's and CuAl2's within 3%. A finer mesh moved most tested bulks' by at most about 1%. In seven films, of Cu, Ru, Mo, NiAl, MoP, CoSi and NbAs, a cutoff of 600 eV, 5 Å more vacuum, denser k-points or a finer mesh for the bands moved r²SCAN's conductance by at most 1.1%, its excess energy by 0.4% and its work function by 0.03 eV (0.7%). ", "lab_check": "The conductance hasn't been checked against measurements. The work functions missed our check, on 24 clean faces of ten elements, in films of 1.5 nm or more, against Derry, Kern and Worth's recommended values (as arXiv:1902.07811 quotes them). On average r²SCAN's were 0.28 eV (5.9%) off, PBEsol's 0.20 eV (4.2%) and RPBE's 0.41 eV (8.7%), mostly too low, where our mark was 5%. Their changes between faces were 38 to 43% off, against a mark of 35%, though about 89% had the right sign.", "results": {"r²SCAN": {"ballistic_conductance_along": {"[010]": {"in_quanta_of_2e2_over_h_per_nm_of_width": 6.14, "per_area_of_the_cross_section_per_fOhm_m2": 0.93, "the_bulk's_per_fOhm_m2": 0.566, "over_the_bulk's": 1.64, "quanta_with_the_chemical_potential_shifted_by_eV": {"-0.2": 7.19, "-0.1": 6.96, "+0.1": 5.56, "+0.2": 6.5}, "conductivity_over_the_bulk's_if_all_states_had_one_lifetime": 1.18}, "[001]": {"in_quanta_of_2e2_over_h_per_nm_of_width": 5.12, "per_area_of_the_cross_section_per_fOhm_m2": 0.776, "the_bulk's_per_fOhm_m2": 0.502, "over_the_bulk's": 1.54, "quanta_with_the_chemical_potential_shifted_by_eV": {"-0.2": 7.07, "-0.1": 6.89, "+0.1": 3.96, "+0.2": 4.47}, "conductivity_over_the_bulk's_if_all_states_had_one_lifetime": 0.973}}, "density_of_states_at_the_chemical_potential_per_eV_and_atom_of_the_conductor": 0.652, "the_bulk's_density_of_states": 0.248, "work_function_eV": 4.97, "excess_energy_eV_per_atom": 0.669, "excess_energy_per_nominal_surface_J_m2": 2.31}, "PBEsol": {"lengths_scaled_by": 0.9976, "ballistic_conductance_along": {"[010]": {"in_quanta_of_2e2_over_h_per_nm_of_width": 6.2, "per_area_of_the_cross_section_per_fOhm_m2": 0.941, "the_bulk's_per_fOhm_m2": 0.577, "over_the_bulk's": 1.63, "quanta_with_the_chemical_potential_shifted_by_eV": {"-0.2": 7.38, "-0.1": 7.07, "+0.1": 5.54, "+0.2": 6.44}, "conductivity_over_the_bulk's_if_all_states_had_one_lifetime": 1.18}, "[001]": {"in_quanta_of_2e2_over_h_per_nm_of_width": 5.14, "per_area_of_the_cross_section_per_fOhm_m2": 0.78, "the_bulk's_per_fOhm_m2": 0.511, "over_the_bulk's": 1.53, "quanta_with_the_chemical_potential_shifted_by_eV": {"-0.2": 7.16, "-0.1": 6.92, "+0.1": 3.99, "+0.2": 4.51}, "conductivity_over_the_bulk's_if_all_states_had_one_lifetime": 0.981}}, "density_of_states_at_the_chemical_potential_per_eV_and_atom_of_the_conductor": 0.667, "the_bulk's_density_of_states": 0.258, "work_function_eV": 4.94, "excess_energy_eV_per_atom": 0.695, "excess_energy_per_nominal_surface_J_m2": 2.41}, "RPBE": {"lengths_scaled_by": 1.0158, "ballistic_conductance_along": {"[010]": {"in_quanta_of_2e2_over_h_per_nm_of_width": 6.01, "per_area_of_the_cross_section_per_fOhm_m2": 0.897, "the_bulk's_per_fOhm_m2": 0.563, "over_the_bulk's": 1.59, "quanta_with_the_chemical_potential_shifted_by_eV": {"-0.2": 7.09, "-0.1": 7.03, "+0.1": 5.53, "+0.2": 6.12}, "conductivity_over_the_bulk's_if_all_states_had_one_lifetime": 1.14}, "[001]": {"in_quanta_of_2e2_over_h_per_nm_of_width": 4.9, "per_area_of_the_cross_section_per_fOhm_m2": 0.73, "the_bulk's_per_fOhm_m2": 0.49, "over_the_bulk's": 1.49, "quanta_with_the_chemical_potential_shifted_by_eV": {"-0.2": 6.67, "-0.1": 6.65, "+0.1": 4.07, "+0.2": 4.44}, "conductivity_over_the_bulk's_if_all_states_had_one_lifetime": 0.965}}, "density_of_states_at_the_chemical_potential_per_eV_and_atom_of_the_conductor": 0.654, "the_bulk's_density_of_states": 0.276, "work_function_eV": 4.77, "excess_energy_eV_per_atom": 0.554, "excess_energy_per_nominal_surface_J_m2": 1.85}}, "agreement_on_the_conductance_per_area": {"[010]": {"range_across_methods_as_percent_of_their_mean": 5, "it_is": "above the bulk's in every method"}, "[001]": {"range_across_methods_as_percent_of_their_mean": 7, "it_is": "above the bulk's in every method"}}, "inside_the_film": {"about": "In r²SCAN. The shares of the conductance along [010] weigh each state by its projections on the atoms' spheres, which favour d orbitals.", "layers": 8, "spacings_of_the_top_layers_in_the_bulk_and_here_A": [[0.876, 0.796], [0.08, 0.042], [0.876, 0.821]], "percent_of_the_conductance_by_layer_from_the_top": [["Si", 7.3], ["Ni", 20.8], ["Ni", 17.5], ["Si", 4.4], ["Si", 4.4], ["Ni", 17.5], ["Ni", 20.8], ["Si", 7.3]]}, "structure_in_r²SCAN": {"repeat_A": [[3.3378, 0.0, 0.0], [0.0, 5.5713, 0.0]], "currents'_directions": {"[010]": [1.0, 0.0, 0.0], "[001]": [0.0, 1.0, 0.0]}, "atoms_A": [["Si", 2.503, 3.25, 7.623], ["Ni", 2.503, 1.068, 8.419], ["Ni", 0.834, 4.541, 8.461], ["Si", 0.834, 2.284, 9.283], ["Si", 2.503, 5.07, 10.117], ["Ni", 2.503, 1.755, 10.939], ["Ni", 0.834, 3.854, 10.981], ["Si", 0.834, 0.464, 11.777]]}, "run_times": ["r²SCAN relaxation of a bulk crystal, in VASP, 2 runs (8 atoms): 88 to 351 s each on 16 vCPUs (AMD EPYC).", "r²SCAN bands of a bulk crystal, in VASP (8 atoms): 718 s on 32 vCPUs (AMD EPYC).", "PBEsol relaxation of a bulk crystal, in VASP, which ended unfinished (8 atoms): 273 s on 16 vCPUs (AMD EPYC).", "PBEsol relaxation of a bulk crystal, in VASP (8 atoms): 122 s on 16 vCPUs (AMD EPYC).", "PBEsol bands of a bulk crystal, in VASP (8 atoms): 364 s on 32 vCPUs (AMD EPYC).", "RPBE relaxation of a bulk crystal, in VASP, which ended unfinished (8 atoms): 314 s on 16 vCPUs (AMD EPYC).", "RPBE relaxation of a bulk crystal, in VASP (8 atoms): 87 s on 16 vCPUs (AMD EPYC).", "RPBE bands of a bulk crystal, in VASP (8 atoms): 421 s on 32 vCPUs (AMD EPYC).", "PBEsol relaxation of a film, in VASP, 2 runs (8 atoms): 80 to 155 s each on 16 vCPUs (AMD EPYC, Intel Xeon).", "r²SCAN relaxation of a film, in VASP (8 atoms): 213 s on 16 vCPUs (Intel Xeon).", "r²SCAN single point of a film, in VASP, 2 runs (8 atoms): 217 to 359 s each on 16 vCPUs (AMD EPYC).", "r²SCAN bands of a film, in VASP (8 atoms): 2,590 s on 16 vCPUs (Intel Xeon).", "r²SCAN single point of a bulk crystal, in VASP (8 atoms): 217 s on 16 vCPUs (Intel Xeon).", "PBEsol bands of a film, in VASP (8 atoms): 1,563 s on 16 vCPUs (AMD EPYC).", "PBEsol single point of a bulk crystal, in VASP (8 atoms): 86 s on 16 vCPUs (Intel Xeon).", "RPBE bands of a film, in VASP (8 atoms): 1,520 s on 16 vCPUs (AMD EPYC).", "RPBE single point of a bulk crystal, in VASP (8 atoms): 93 s on 16 vCPUs (Intel Xeon)."]}